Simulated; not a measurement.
{"formula": "MoNi", "space_group": "P2_1/m", "property": "electric field gradients and quadrupole couplings", "method": {"name": "r²SCAN", "program": "our DFT code", "known_error": "In our tests on 74 crystals, 83 quadrupole couplings of various elements lay typically 10% from the measured ones, and within 25% four times in five, though small ones can be far off."}, "notes": ["The gradients are for atoms at rest. Vzz is the tensor's principal value of largest size. A coupling is the size of eQVzz/h, for the isotope's tabulated quadrupole moment Q (Stone, IAEA, INDC(NDS)-0833, 2021).", "The gradient at Ni is less sure than the known error says. In our repeats of gradients over 0.3 × 10²¹ V/m² that passed our other checks, our DFT code's and VASP's sizes differed by over a quarter at 17 of 48 sites of Ni and 12 of 44 of Ir, against 4% of all others."], "caution": "Some of these results are doubtful; see the notes after them.", "values": {"sites": {"Mo": {"Vzz_1e21_V_per_m2": 5.03, "asymmetry": 0.81, "Vzz_axis": "along a (towards a neighbouring Mo)", "isotope": "95Mo", "quadrupole_coupling_size_MHz": 2.68, "highest_NQR_line_MHz": 0.731}, "Ni": {"Vzz_1e21_V_per_m2": -0.62, "asymmetry": 0.95, "isotope": "61Ni", "quadrupole_coupling_size_MHz": 2.42, "highest_NQR_line_MHz": 1.38}}}, "structure": {"cell": {"a": 2.586, "b": 4.212, "c": 4.749, "beta": 95.05}, "sites": [["Mo", "2e", 0.0826, 0.25, 0.3337], ["Ni", "2e", 0.4979, 0.25, 0.857]], "relaxed_in": "r²SCAN", "starting_structure": "a calculated one, made by putting other elements into a structure from the Materials Project or the Crystallography Open Database and relaxing it with the learned potential PET-OMat"}, "ground_state": {"method": "r²SCAN", "program": "our DFT code", "energy_above_hull_meV_per_atom": 41, "magnetic_order": "none"}, "notes_on_the_results": {"notes": ["By Löwdin's projections, Mo's d orbitals hold 5.40 electrons, and dxy + dx²−y² − (dxz + dyz)/2 − dz² is −0.03, with z along the axis of Vzz. These counts move charge from anions to cations, so they compare only between sites with like neighbours, and to about 0.03 electron. A positive imbalance makes Vzz more positive, but uneven p orbitals, which aren't counted, often outweigh it.", "At Ni, a coarser mesh of k-points may change the gradient by up to a quarter, or by 0.04 × 10²¹ V/m² where it is small.", "Where the asymmetry is near 1, Vzz's sign and axis say little."]}, "run_times": {"this_property": ["Our DFT code, r²SCAN single point with electric field gradients, 2 runs (4 atoms): 23 s (7,774 k-points) and 51 s (19,584 k-points) on 16 vCPUs (AMD EPYC).", "Our DFT code, r²SCAN single point (4 atoms, 4,180 k-points): 17 s on 16 vCPUs (AMD EPYC).", "Together these used 24 vCPU-minutes."]}}